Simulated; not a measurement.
{"formula": "Ba9Mg4H", "space_group": "I4/m", "property": "orbital make-up of the electronic states", "method": {"name": "r²SCAN, with Löwdin's projections of the states", "program": "our DFT code", "known_error": "In our tests on 61 crystals, our DFT code and VASP agreed within 0.05 eV on a centre and 1 point on a share nine times in ten, but another choice of orbitals often changes a share by 10 to 60% of itself, and typically moves a centre by 0.1 eV, or by 0.3 for an early metal's d and 0.7 for a metal's p."}, "notes": ["Our DFT code projects the states on free atoms' orbitals, made orthogonal by Löwdin's method, and our own script averages over energy, so counts and shares are approximate.", "A shell's centre is the mean energy of the middle 80% of its filled states, over all its element's atoms, and its marks are the means around their 10% and 90% points. Its count includes its share of the bonds, so a formally empty shell has one too.", "Energies are from the Fermi level, and states are counted down to −12 eV, or −17 for Ba 5p. A shell may have gaps between its marks, so its centre is a mean and needn't be a level. Weight in a distant band can pull a mark far out, and the centre too.", "Densities of states are of both spins, and are converged to about 5%, except beside narrow peaks and in dips. Those at the Fermi level are averaged over about 0.1 eV, so beside a steep edge they take in its tail.", "The rest of the states lies in shells that aren't named, such as most elements' outer s, or in no orbital, as between the atoms. Most metals' empty p shells aren't projected on, so their neighbours' counts and shares take in part of that weight.", "The empty d shell of Ba is projected on for the shares, and not for the counts.", "The d shell of Ba is wide enough to take in part of the neighbours' states, so its weight at the Fermi level can be too high.", "These states are calculated without spin–orbit coupling, which would split Ba 5p."], "caution": "The crystal's structure or ground state is in some doubt; see the notes after the results.", "values": {"filled_shells": {"Ba 5p": {"electrons_per_atom": 6.0, "centre_eV": -14.6, "lower_mark_eV": -14.8, "upper_mark_eV": -14.4}, "H 1s": {"electrons_per_atom": 1.7, "centre_eV": -4.2, "lower_mark_eV": -4.5, "upper_mark_eV": -2.9}}, "states_at_the_fermi_level_per_eV_per_atom": 0.83, "mean_states_per_eV_per_atom_in_ranges_from_the_fermi_level": {"−1.5 to 0 eV": 0.81, "−0.3 to 0 eV": 0.9, "0 to 0.3 eV": 0.95, "0 to 1.5 eV": 1.26}, "shares_at_the_fermi_level_percent": {"Ba 5d": 72, "the rest": 28}, "states_at_the_fermi_level_per_eV_per_atom_of_its_element": {"Ba 5d": 0.93, "H 1s": 0.016}}, "structure": {"cell": {"a": 14.434, "c": 6.197}, "sites": [["Ba", "2a", 0, 0, 0], ["Ba", "8h", 0.1075, 0.3709, 0], ["Ba", "8h", 0.3195, 0.5997, 0], ["Mg", "8h", 0.1128, 0.7651, 0], ["H", "2b", 0, 0, 0.5]], "relaxed_in": "r²SCAN", "starting_structure": "a calculated one, made by putting other elements into a structure from the Materials Project or the Crystallography Open Database and relaxing it with the learned potential PET-OMat"}, "ground_state": {"method": "r²SCAN", "program": "our DFT code", "energy_above_hull_meV_per_atom": 24, "magnetic_order": "antiferromagnetic"}, "notes_on_the_results": {"notes": ["Within 1.5 eV of the Fermi level the density of states, per eV and atom and averaged over about 0.1 eV, is highest (1.79) at +1.10 eV. Within 1.5 eV of the Fermi level it is lowest (0.23) at the lower end of that range.", "The remaining notes are on the crystal's structure and ground state.", "Only some starts reach its moments, and DFT often gives such a metal moments that the real one lacks, so this one's may not be real.", "In its magnetic order, a distortion strains the crystal by up to 0.9% and shifts atoms by up to 0.04 Å, which is averaged out in the structure that is given."]}, "run_times": {"this_property": ["Our DFT code, r²SCAN single point with density of states, 2 runs (28 atoms, 48 k-points, 294-point k-mesh for the density of states, spin-polarised): 39 to 53 min each on 32 vCPUs (Intel Xeon).", "Of these, the runs added for the analysis of the shells (methods run: r²SCAN) used 21 vCPU-hours.", "Of these, the runs added for the analysis of the Fermi level (methods run: r²SCAN) used 28 vCPU-hours.", "A calculation may also rest on runs that weren't added for it."]}}